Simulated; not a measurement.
{"formula": "Sc4Ir3Pd", "space_group": "P4/mmm", "property": "Mössbauer parameters", "of": {"nucleus": "193Ir"}, "method": {"name": "r²SCAN", "program": "dft", "known_error": "These runs use's own PAW data, which differ from the ground state's."}, "notes": ["Spin–orbit coupling is left out, which can move the gradients at and beside Ir. In our tests it moved some heavy elements' by next to nothing, and Bi's in Bi₂Se₃ by over half."], "values": {"sites": {"Ir1": {"isomer_shift_mm_per_s": 1.26, "quadrupole_splitting_mm_per_s": 1.68, "Vzz_1e21_V_per_m2": 10.9, "asymmetry": 0, "Vzz_axis": "along c"}, "Ir2": {"isomer_shift_mm_per_s": 1.33, "quadrupole_splitting_mm_per_s": 1.39, "Vzz_1e21_V_per_m2": 9.03, "asymmetry": 0, "Vzz_axis": "along c"}}, "mean_isomer_shift_mm_per_s": 1.31}, "structure": {"cell": {"a": 3.157, "c": 13.561}, "sites": [["Sc", "2g", 0, 0, 0.1222], ["Sc", "2g", 0, 0, 0.3677], ["Ir", "1c", 0.5, 0.5, 0], ["Ir", "2h", 0.5, 0.5, 0.2474], ["Pd", "1d", 0.5, 0.5, 0.5]], "relaxed_in": "r²SCAN", "starting_structure": "a guess, made by putting other elements into another crystal's structure, and relaxing or resizing it with learned potentials"}, "ground_state": {"method": "r²SCAN", "program": "dft", "energy_above_hull_meV_per_atom": 5, "magnetic_order": "none"}, "notes_on_the_results": {"notes": ["The parameters are for atoms at rest. Velocities are for the γ ray of 73 keV. The splitting has the sign of eQVzz, for the ground level's tabulated quadrupole moment Q of +751 mb (Stone, IAEA, INDC(NDS)-0833, 2021). A site's number counts its element's sites in the structure's order.", "By Löwdin's projections in the DFT code, Ir1's d orbitals hold 8.12 electrons, and dxy + dx²−y² − (dxz + dyz)/2 − dz² is −0.07, with z along the axis of Vzz; Ir2's d orbitals hold 8.12 electrons, and dxy + dx²−y² − (dxz + dyz)/2 − dz² is −0.08, with z along the axis of Vzz. These counts move charge from anions to cations, so they compare only between sites with like neighbours, and to about 0.03 electron. A positive imbalance makes Vzz more positive, but uneven p orbitals, which aren't counted, often outweigh it.", "The isomer shift is against Ir metal, from the density at the nucleus by a straight line that is fitted to the measured shifts of 7 sites. So few sites make the known error itself unsure, and five of them are complex ions, which we calculated in salts of our own choice."]}, "run_times": {"this_property": ["r²SCAN single point with electric field gradients (8 atoms, 2,888 k-points): 50 s on 4 vCPUs (Intel Xeon).", "r²SCAN single point with electric field gradients on a coarser k-mesh as a check (8 atoms, 1,350 k-points): 43 s on 4 vCPUs (Intel Xeon).", "r²SCAN single point (8 atoms, 676 k-points): 22 s on 4 vCPUs (AMD EPYC).", "Together these used 7.7 vCPU-minutes."]}}